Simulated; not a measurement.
{"material": "LaInO₃/Sr₀.₅Pb₀.₅HfO₃ on Sr₀.₅Pb₀.₅HfO₃(001)", "family": "junctions of perovskite oxides", "design": {"substrate": "Sr0.5Pb0.5HfO3", "face": "001", "first": "LaInO3", "second": "Sr0.5Pb0.5HfO3"}, "junction": "LaInO₃/Sr₀.₅Pb₀.₅HfO₃ on Sr₀.₅Pb₀.₅HfO₃(001)", "structure": "perovskite", "substrate": "Sr₀.₅Pb₀.₅HfO₃", "face": "(001)", "method": {"program": "dft", "version": "0.2.0 for most permittivities and relaxations of superlattices", "settings": "PAW at 520 eV. Each layer is relaxed in r²SCAN as a strained bulk crystal. Its band edges are those of a dielectric-dependent hybrid, which is PBE0 with its share of exact exchange set once to the inverse of the layer's electronic permittivity in r²SCAN. r²SCAN adds the shifts from a finer k-mesh and from spin–orbit coupling. The potentials at the atoms of an r²SCAN superlattice line up the two layers, whose middles are held while the interfaces relax, and the barriers are the mean of its two interfaces'."}, "check_against_measurements": {"summary": "The barrier for holes was compared with five measured junctions (Schafranek et al., 2011; Treske et al., 2015; Baniecki et al., 2017; Kim et al., 2019; Hoffmann et al., 2026), which are too few for a verdict. Two of the five are photoemission values that their authors think 0.3 and 0.4 eV too small, and two more junctions were left out since laboratories disagree. Its mean error was 0.58 eV in a value, more than the measured values' mean size of 0.34 eV, and 0.43 eV in a change between two junctions, which beats predicting no change (0.73 eV) only through one of the five. Two barriers calculated as 1.1 eV were measured as 0.16 and 0.30 eV, and one calculated as −0.54 eV as 0.15 eV. HSE06, which hadn't been chosen beforehand, did better on the same five, with 0.37 eV in a value and 0.16 eV in a change. The barrier for electrons did worse than predicting no change, with a mean error of 1.2 eV on six junctions, whose values were derived from valence offsets and gaps, or from tunnelling fits that their authors call underestimates (Kim et al., 2017 and 2019; Cho et al., 2021). Alloys and the gaps are unchecked.", "properties": {"barrier for holes": {"bar": "missed, with too few cases, an error in a change of 0.43 eV, against a bar of 0.35 and 0.73 for predicting no change, and an error in a value of 0.58 eV, against a bar of 0.17", "least_change_taken_as_resolved": "0.75 eV"}}, "failed": {"barrier for electrons": "an error in a change of 0.83 eV, against a bar of 0.13 and 0.27 for predicting no change"}}, "warnings": "An alloy is one small ordered cell, the interfaces are undoped, and the atoms don't vibrate. Whether a layer could be grown, or would relax its strain, separate or take another structure, is untested. Each bulk layer keeps a centre of inversion, so a ferroelectric is calculated unpolarised. The superlattice's free planes can polarise. In five junctions with a titanate, barring their moves in the plane changed the r²SCAN line-up by up to 0.05 eV. Relaxed in the DFT code's r²SCAN, eleven alloys' lattice constants lay from 0.1% below to 0.8% above the interpolated ones, so an alloy's strains can be out by that much. Two B cations in equal amounts are in rock-salt order, whose gap may be far from a random alloy's. The layers share an AO plane at one interface and a BO₂ plane at the other, and the barriers are the mean of the two. Those planes leave no charge even where the cations' valences differ, so any electron gas is left out.", "definitions": "The barrier for electrons is the second layer's conduction edge less the first's, and that for holes is the first's valence edge less the second's. Of the four methods, the last is the result, and the only one that the check against measurements speaks of. The substrate only sets the lattice in the plane. Strain is positive under tension, against a lattice that in an alloy is interpolated linearly between calculated ones.", "barriers_from_the_first_layer_into_the_second_eV": {"r²SCAN": {"electrons": 0.602, "holes": -0.257}, "HSE06": {"electrons": 0.602, "holes": -0.465}, "dielectric-dependent hybrid": {"electrons": 0.569, "holes": -0.545}, "that hybrid with spin–orbit coupling": {"electrons": -0.009, "holes": -0.548}}, "calculated_alignment": "between straddling and staggered, as one barrier is under 0.1 eV", "layers": [{"material": "LaInO₃", "is_an_ordered_model_of_an_alloy": false, "strains_along_the_cell_vectors_in_the_plane_percent": [-0.72, -0.72], "principal_strains_in_the_plane_percent": [-0.72, -0.72], "strain_along_the_growth_percent": 0.76, "mean_bonds_A": {"In–O": 2.164}, "mean_B_O_B_angles_degrees": {"in the plane": 144.8, "across the plane": 143.3}, "electronic_permittivity_r2scan": 4.47, "share_of_exact_exchange": 0.224, "orbitals_of_the_edges_r2scan": {"valence": {"O 2p": 0.934, "In 4d": 0.055, "La 4f": 0.008}, "conduction": {"O 2s": 0.248, "O 2p": 0.158, "In 5s": 0.338, "La 5s": 0.022, "La 6s": 0.222, "La 4f": 0.009}}, "gap_eV": {"r²SCAN": 3.516, "HSE06": 4.339, "dielectric-dependent hybrid": 4.828, "that hybrid with spin–orbit coupling": 4.828}, "structure_before_relaxing_A": {"symbols": ["O", "O", "O", "O", "O", "O", "O", "O", "O", "O", "O", "O", "In", "In", "In", "In", "La", "La", "La", "La"], "cell": [[5.797, 0.0, 0.0], [0.0, 5.797, 0.0], [0.0, 0.0, 8.292842]], "positions": [[1.304325, 1.594175, -0.207336], [4.202825, 1.304325, 0.207336], [1.594175, 4.492675, -0.207336], [4.492675, 4.202825, 0.207336], [0.289829, 0.0, 2.07321], [2.608671, 2.8985, 2.07321], [1.304325, 1.594175, 4.353757], [4.202825, 1.304325, 3.939085], [1.594175, 4.492675, 4.353757], [4.492675, 4.202825, 3.939085], [-0.289829, 0.0, 6.219631], [3.188329, 2.8985, 6.219631], [0.0, 0.0, 0.0], [2.8985, 2.8985, 0.0], [0.0, 0.0, 4.146421], [2.8985, 2.8985, 4.146421], [2.8985, 0.0, 2.07321], [0.0, 2.8985, 2.07321], [2.8985, 0.0, 6.219631], [0.0, 2.8985, 6.219631]]}, "structure_after_relaxing_A": {"symbols": ["O", "O", "O", "O", "O", "O", "O", "O", "O", "O", "O", "O", "In", "In", "In", "In", "La", "La", "La", "La"], "cell": [[5.797, 0.0, 0.0], [0.0, 5.797, 0.0], [0.0, 0.0, 8.319381]], "positions": [[1.15618, 1.740034, 7.817848], [4.05468, 1.158466, 0.501533], [1.74232, 4.638534, 7.817848], [4.64082, 4.056966, 0.501533], [0.646129, 0.241153, 2.079845], [2.252371, 3.139653, 2.079845], [1.15618, 1.740034, 4.661224], [4.05468, 1.158466, 3.658157], [1.74232, 4.638534, 4.661224], [4.64082, 4.056966, 3.658157], [5.150871, -0.241153, 6.239536], [3.544629, 2.657347, 6.239536], [0.0, -0.0, -0.0], [2.8985, 2.8985, -0.0], [0.0, -0.0, 4.15969], [2.8985, 2.8985, 4.15969], [2.974575, -0.270373, 2.079845], [-0.076075, 2.628127, 2.079845], [2.822425, 0.270373, 6.239536], [0.076075, 3.168873, 6.239536]]}}, {"material": "Sr₀.₅Pb₀.₅HfO₃", "is_an_ordered_model_of_an_alloy": true, "strains_along_the_cell_vectors_in_the_plane_percent": [0.0, 0.0], "principal_strains_in_the_plane_percent": [0.0, 0.0], "strain_along_the_growth_percent": -0.05, "mean_bonds_A": {"Hf–O": 2.086}, "mean_B_O_B_angles_degrees": {"in the plane": 158.7, "across the plane": 158.4}, "electronic_permittivity_r2scan": 4.86, "share_of_exact_exchange": 0.206, "orbitals_of_the_edges_r2scan": {"valence": {"O 2p": 0.768, "Pb 6s": 0.224}, "conduction": {"O 2s": 0.108, "O 2p": 0.122, "Hf 5s": 0.006, "Hf 6s": 0.013, "Hf 5d": 0.086, "Sr 5s": 0.081, "Pb 6p": 0.578}}, "gap_eV": {"r²SCAN": 3.861, "HSE06": 4.475, "dielectric-dependent hybrid": 4.852, "that hybrid with spin–orbit coupling": 4.271}, "structure_before_relaxing_A": {"symbols": ["O", "O", "O", "O", "O", "O", "O", "O", "O", "O", "O", "O", "Hf", "Hf", "Hf", "Hf", "Sr", "Pb", "Sr", "Pb"], "cell": [[5.797, 0.0, 0.0], [0.0, 5.797, 0.0], [0.0, 0.0, 8.198]], "positions": [[1.304325, 1.594175, -0.204955], [4.202825, 1.304325, 0.204955], [1.594175, 4.492675, -0.204955], [4.492675, 4.202825, 0.204955], [0.289843, 0.0, 2.0495], [2.608657, 2.8985, 2.0495], [1.304325, 1.594175, 4.303955], [4.202825, 1.304325, 3.894045], [1.594175, 4.492675, 4.303955], [4.492675, 4.202825, 3.894045], [-0.289843, 0.0, 6.1485], [3.188343, 2.8985, 6.1485], [0.0, 0.0, 0.0], [2.8985, 2.8985, 0.0], [0.0, 0.0, 4.099], [2.8985, 2.8985, 4.099], [2.8985, 0.0, 2.0495], [0.0, 2.8985, 2.0495], [2.8985, 0.0, 6.1485], [0.0, 2.8985, 6.1485]]}, "structure_after_relaxing_A": {"symbols": ["O", "O", "O", "O", "O", "O", "O", "O", "O", "O", "O", "O", "Hf", "Hf", "Hf", "Hf", "Sr", "Pb", "Sr", "Pb"], "cell": [[5.797, 0.0, 0.0], [0.0, 5.797, 0.0], [0.0, 0.0, 8.193781]], "positions": [[1.29535, 1.6045, 7.865291], [4.149808, 1.253161, 0.254018], [1.647192, 4.543839, 7.939763], [4.50165, 4.1925, 0.32849], [0.390704, 0.072312, 2.048445], [2.514724, 2.939363, 2.048445], [1.29535, 1.6045, 4.425381], [4.149808, 1.253161, 3.842872], [1.647192, 4.543839, 4.350909], [4.50165, 4.1925, 3.7684], [5.406296, -0.072312, 6.145336], [3.282276, 2.857637, 6.145336], [0.0, -0.0, 0.0], [2.8985, 2.8985, 0.0], [0.0, -0.0, 4.096891], [2.8985, 2.8985, 4.096891], [2.922827, -0.126492, 2.048445], [-0.047372, 2.822474, 2.048445], [2.874173, 0.126492, 6.145336], [0.047372, 2.974526, 6.145336]]}}], "superlattice": {"thicknesses_A": {"LaInO₃": 22.9, "Sr₀.₅Pb₀.₅HfO₃": 26.6}, "atoms_held": [1, 3, 6, 8, 11, 14, 17, 20, 23, 26, 29, 31, 34, 36, 39, 42, 45, 48, 51, 53, 56, 59, 63, 66, 70, 73, 76, 79, 82, 85, 89, 92, 95, 98, 102, 105, 108, 111, 115, 118], "structure_before_relaxing_A": {"symbols": ["O", "O", "O", "O", "O", "O", "O", "O", "O", "O", "O", "O", "O", "O", "O", "O", "O", "O", "O", "O", "O", "O", "O", "O", "O", "O", "O", "O", "O", "O", "O", "O", "O", "In", "In", "In", "In", "In", "In", "In", "In", "In", "In", "In", "La", "La", "La", "La", "La", "La", "La", "La", "La", "La", "La", "O", "O", "O", "O", "O", "O", "O", "O", "O", "O", "O", "O", "O", "O", "O", "O", "O", "O", "O", "O", "O", "O", "O", "O", "O", "O", "O", "O", "O", "O", "O", "O", "O", "O", "O", "O", "O", "O", "O", "Hf", "Hf", "Hf", "Hf", "Hf", "Hf", "Hf", "Hf", "Hf", "Hf", "Hf", "Hf", "Hf", "Sr", "Sr", "Sr", "Pb", "Pb", "Pb", "Sr", "Sr", "Sr", "Sr", "Pb", "Pb", "Pb"], "cell": [[5.797, 0.0, 0.0], [0.0, 5.797, 0.0], [0.0, 0.0, 49.508086]], "positions": [[1.15618, 1.740034, 49.006553], [1.15618, 1.740034, 7.817848], [1.15618, 1.740034, 16.137229], [4.05468, 1.158466, 8.820914], [4.05468, 1.158466, 17.140295], [1.74232, 4.638534, 49.006553], [1.74232, 4.638534, 7.817848], [1.74232, 4.638534, 16.137229], [4.64082, 4.056966, 8.820914], [4.64082, 4.056966, 17.140295], [0.646129, 0.241153, 2.079845], [0.646129, 0.241153, 10.399226], [0.646129, 0.241153, 18.718607], [2.252371, 3.139653, 2.079845], [2.252371, 3.139653, 10.399226], [2.252371, 3.139653, 18.718607], [1.15618, 1.740034, 4.661224], [1.15618, 1.740034, 12.980605], [1.15618, 1.740034, 21.299986], [4.05468, 1.158466, 3.658157], [4.05468, 1.158466, 11.977538], [4.05468, 1.158466, 20.296919], [1.74232, 4.638534, 4.661224], [1.74232, 4.638534, 12.980605], [1.74232, 4.638534, 21.299986], [4.64082, 4.056966, 3.658157], [4.64082, 4.056966, 11.977538], [4.64082, 4.056966, 20.296919], [5.150871, 5.555847, 6.239536], [5.150871, 5.555847, 14.558917], [3.544629, 2.657347, 6.239536], [3.544629, 2.657347, 14.558917], [3.544629, 2.657347, 22.878298], [-0.0, -0.0, 0.0], [-0.0, -0.0, 8.319381], [-0.0, -0.0, 16.638762], [2.8985, 2.8985, 8.319381], [2.8985, 2.8985, 16.638762], [-0.0, -0.0, 4.15969], [-0.0, -0.0, 12.479071], [-0.0, -0.0, 20.798452], [2.8985, 2.8985, 4.15969], [2.8985, 2.8985, 12.479071], [2.8985, 2.8985, 20.798452], [2.974575, 5.526627, 2.079845], [2.974575, 5.526627, 10.399226], [2.974575, 5.526627, 18.718607], [5.720925, 2.628127, 2.079845], [5.720925, 2.628127, 10.399226], [5.720925, 2.628127, 18.718607], [2.822425, 0.270373, 6.239536], [2.822425, 0.270373, 14.558917], [0.076075, 3.168873, 6.239536], [0.076075, 3.168873, 14.558917], [0.076075, 3.168873, 22.878298], [1.29535, 1.6045, 24.598253], [1.29535, 1.6045, 32.792034], [1.29535, 1.6045, 40.985815], [4.149808, 1.253161, 25.180761], [4.149808, 1.253161, 33.374542], [4.149808, 1.253161, 41.568323], [4.149808, 1.253161, 0.254018], [1.647192, 4.543839, 24.672725], [1.647192, 4.543839, 32.866506], [1.647192, 4.543839, 41.060287], [4.50165, 4.1925, 25.255233], [4.50165, 4.1925, 33.449014], [4.50165, 4.1925, 41.642795], [4.50165, 4.1925, 0.32849], [0.390704, 0.072312, 26.975188], [0.390704, 0.072312, 35.168969], [0.390704, 0.072312, 43.36275], [2.514724, 2.939363, 26.975188], [2.514724, 2.939363, 35.168969], [2.514724, 2.939363, 43.36275], [1.29535, 1.6045, 29.352124], [1.29535, 1.6045, 37.545905], [1.29535, 1.6045, 45.739686], [4.149808, 1.253161, 28.769615], [4.149808, 1.253161, 36.963396], [4.149808, 1.253161, 45.157177], [1.647192, 4.543839, 29.277652], [1.647192, 4.543839, 37.471433], [1.647192, 4.543839, 45.665214], [4.50165, 4.1925, 28.695143], [4.50165, 4.1925, 36.888924], [4.50165, 4.1925, 45.082705], [5.406296, 5.724688, 22.878298], [5.406296, 5.724688, 31.072079], [5.406296, 5.724688, 39.26586], [5.406296, 5.724688, 47.459641], [3.282276, 2.857637, 31.072079], [3.282276, 2.857637, 39.26586], [3.282276, 2.857637, 47.459641], [-0.0, -0.0, 24.926743], [-0.0, -0.0, 33.120524], [-0.0, -0.0, 41.314305], [2.8985, 2.8985, 24.926743], [2.8985, 2.8985, 33.120524], [2.8985, 2.8985, 41.314305], [2.8985, 2.8985, -0.0], [-0.0, -0.0, 29.023634], [-0.0, -0.0, 37.217415], [-0.0, -0.0, 45.411196], [2.8985, 2.8985, 29.023634], [2.8985, 2.8985, 37.217415], [2.8985, 2.8985, 45.411196], [2.922827, 5.670508, 26.975188], [2.922827, 5.670508, 35.168969], [2.922827, 5.670508, 43.36275], [5.749628, 2.822474, 26.975188], [5.749628, 2.822474, 35.168969], [5.749628, 2.822474, 43.36275], [2.874173, 0.126492, 22.878298], [2.874173, 0.126492, 31.072079], [2.874173, 0.126492, 39.26586], [2.874173, 0.126492, 47.459641], [0.047372, 2.974526, 31.072079], [0.047372, 2.974526, 39.26586], [0.047372, 2.974526, 47.459641]]}, "structure_after_relaxing_A": {"symbols": ["O", "O", "O", "O", "O", "O", "O", "O", "O", "O", "O", "O", "O", "O", "O", "O", "O", "O", "O", "O", "O", "O", "O", "O", "O", "O", "O", "O", "O", "O", "O", "O", "O", "In", "In", "In", "In", "In", "In", "In", "In", "In", "In", "In", "La", "La", "La", "La", "La", "La", "La", "La", "La", "La", "La", "O", "O", "O", "O", "O", "O", "O", "O", "O", "O", "O", "O", "O", "O", "O", "O", "O", "O", "O", "O", "O", "O", "O", "O", "O", "O", "O", "O", "O", "O", "O", "O", "O", "O", "O", "O", "O", "O", "O", "Hf", "Hf", "Hf", "Hf", "Hf", "Hf", "Hf", "Hf", "Hf", "Hf", "Hf", "Hf", "Hf", "Sr", "Sr", "Sr", "Pb", "Pb", "Pb", "Sr", "Sr", "Sr", "Sr", "Pb", "Pb", "Pb"], "cell": [[5.797, 0.0, 0.0], [0.0, 5.797, 0.0], [0.0, 0.0, 49.508086]], "positions": [[1.189945, 1.773808, 49.29322], [1.15618, 1.740034, 7.817848], [1.156141, 1.738227, 16.128052], [4.05468, 1.158466, 8.820914], [4.048918, 1.156392, 17.150846], [1.868557, 4.677666, 49.284612], [1.74232, 4.638534, 7.817848], [1.739191, 4.638426, 16.132953], [4.64082, 4.056966, 8.820914], [4.637534, 4.061342, 17.160838], [0.608607, 0.203829, 2.109911], [0.646129, 0.241153, 10.399226], [0.63631, 0.243538, 18.712252], [2.31775, 3.08153, 2.058722], [2.252371, 3.139653, 10.399226], [2.255572, 3.135011, 18.70595], [1.155576, 1.746303, 4.645368], [1.15618, 1.740034, 12.980605], [1.090911, 1.775317, 21.236044], [4.059074, 1.163557, 3.664904], [4.05468, 1.158466, 11.977538], [4.035539, 1.147773, 20.331012], [1.752638, 4.641614, 4.649302], [1.74232, 4.638534, 12.980605], [1.660448, 4.569589, 21.265815], [4.645393, 4.047992, 3.662158], [4.64082, 4.056966, 11.977538], [4.625424, 4.043583, 20.367855], [5.151155, 5.552572, 6.242909], [5.150871, 5.555847, 14.558917], [3.546724, 2.653578, 6.24453], [3.544629, 2.657347, 14.558917], [3.457114, 2.787801, 22.922916], [0.031533, -0.071154, 0.012174], [0.0, 0.0, 8.319381], [-0.004631, 0.003172, 16.639281], [2.8985, 2.8985, 8.319381], [2.898826, 2.898271, 16.63876], [-0.008741, -0.007772, 4.171421], [0.0, 0.0, 12.479071], [0.001935, 0.003182, 20.7945], [2.910203, 2.902782, 4.166934], [2.8985, 2.8985, 12.479071], [2.867067, 2.881749, 20.797811], [2.956118, 5.559616, 2.074668], [2.974575, 5.526627, 10.399226], [2.963061, 5.524611, 18.729007], [5.737026, 2.607533, 2.083934], [5.720925, 2.628127, 10.399226], [5.721009, 2.635152, 18.744326], [2.821747, 0.269478, 6.240267], [2.822425, 0.270373, 14.558917], [0.077405, 3.163721, 6.238049], [0.076075, 3.168873, 14.558917], [0.056875, 3.179524, 22.791248], [1.239885, 1.660433, 24.517919], [1.29535, 1.6045, 32.792034], [1.28941, 1.615524, 40.987761], [4.107591, 1.232587, 25.234436], [4.149808, 1.253161, 33.374542], [4.163317, 1.274757, 41.575592], [4.096289, 1.269341, 0.495657], [1.588262, 4.504015, 24.567167], [1.647192, 4.543839, 32.866506], [1.64587, 4.553866, 41.056953], [4.519703, 4.17082, 25.238194], [4.50165, 4.1925, 33.449014], [4.482255, 4.217318, 41.632983], [4.545257, 4.091435, 0.519598], [0.403728, -0.073141, 26.967464], [0.390704, 0.072312, 35.168969], [0.393902, 0.140131, 43.35871], [2.528835, 2.990718, 26.968494], [2.514724, 2.939363, 35.168969], [2.507571, 2.942173, 43.359873], [1.326403, 1.576308, 29.338861], [1.29535, 1.6045, 37.545905], [1.320799, 1.600045, 45.696055], [4.153545, 1.253704, 28.77735], [4.149808, 1.253161, 36.963396], [4.207065, 1.325806, 45.092855], [1.62466, 4.518563, 29.30665], [1.647192, 4.543839, 37.471433], [1.655621, 4.562025, 45.647959], [4.493038, 4.205455, 28.70274], [4.50165, 4.1925, 36.888924], [4.446912, 4.261197, 45.112546], [5.305281, 5.615592, 22.93524], [5.406674, 5.689298, 31.069654], [5.406296, 5.724688, 39.26586], [5.394577, 6.008359, 47.435291], [3.292254, 2.865759, 31.072018], [3.282276, 2.857637, 39.26586], [3.246614, 2.771257, 47.481057], [-0.024987, 0.070667, 24.916996], [0.0, 0.0, 33.120524], [-0.002378, -0.013649, 41.309251], [2.902004, 2.909479, 24.908605], [2.8985, 2.8985, 33.120524], [2.89958, 2.90809, 41.317079], [2.875994, 2.909166, 0.005368], [0.003843, 0.033908, 29.024471], [0.0, 0.0, 37.217415], [0.005809, -0.044997, 45.405767], [2.895741, 2.8998, 29.023551], [2.8985, 2.8985, 37.217415], [2.900881, 2.908485, 45.39997], [2.928775, 5.675563, 27.006244], [2.922827, 5.670508, 35.168969], [2.926601, 5.6802, 43.360464], [5.74884, 3.016587, 26.976277], [5.749628, 2.822474, 35.168969], [5.755755, 2.703702, 43.366865], [2.844423, 0.208291, 22.822065], [2.874005, 0.129444, 31.076185], [2.874173, 0.126492, 39.26586], [2.880382, 0.123438, 47.418588], [0.042969, 3.032295, 31.074767], [0.047372, 2.974526, 39.26586], [0.019809, 2.676489, 47.451948]]}}, "run_times": ["r²SCAN relaxation of a strained layer in the DFT code, 4 runs (20 atoms): 53 to 131 s each on 16 vCPUs (AMD EPYC, Intel Xeon).", "r²SCAN bands and permittivity of a strained layer in the DFT code, 2 runs (20 atoms): 82 to 179 s each on 16 vCPUs (AMD EPYC, Intel Xeon).", "r²SCAN, HSE06, dielectric-dependent hybrid and spin–orbit levels of a strained layer in the DFT code, 2 runs (20 atoms): 188 to 318 s each on 16 vCPUs (AMD EPYC, Intel Xeon).", "r²SCAN relaxation of the superlattice (120 atoms): 519 s on 16 vCPUs (Intel Xeon)."]}